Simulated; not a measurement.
{"formula": "CoGa2", "space_group": "Fddd", "property": "optical response and colour of a metal", "method": {"name": "r²SCAN", "program": "dft", "known_error": "In our tests on 21 metals, its reflectance near 633 nm missed the measured one by 4 percentage points in the median, but by 19 to 28 in copper, TiN and AuAl₂, and in an earlier test by 38 in VN."}, "notes": ["The spectrum is that of independent particles, without local fields or spin–orbit coupling. The free electrons' damping isn't calculated, but taken as 0.1 eV. The transitions between bands are smeared by 0.1 eV, and their lifetimes, which would smooth peaks and dips, are left out.", "A reflectance is a flat surface's at normal incidence, and the colour is that of its mirror reflection in daylight. They and ε are means over polarisations. The film is free-standing and has that mean ε, and the sunlight is AM1.5G. The sphere is far smaller than the wavelength, and a value for a range is a mean over photon energy. The dip is the lowest clear local minimum from 390 to 750 nm, and its place is only rough.", "The lowest plasmon is taken as the first energy at which ε₁ rises through zero with an ε₂ under 2, or under 5 if that zero is sharp. The strongest peak of energy loss can lie far higher. Over 8 eV ε₁ often grazes zero, so the plasmon can be many eV wide, and another zero could have counted. Its energy hasn't been tested against measurement.", "The remaining notes are on the crystal's structure and ground state.", "r²SCAN puts the magnetic metals Cr, Fe and Co too low in energy beside many of their compounds, so one that has been made can seem unstable, most of all where that element is among its competing phases."], "structure": {"origin_choice": 2, "cell": {"a": 4.725, "b": 8.795, "c": 16.207}, "sites": [["Co", "16g", 0.125, 0.125, 0.2553], ["Ga", "16f", 0.125, 0.2767, 0.125], ["Ga", "16g", 0.125, 0.125, 0.5238]], "relaxed_in": "r²SCAN", "starting_structure": "a calculated one from the Open Quantum Materials Database"}, "values": {"unscreened_plasma_energy_of_free_electrons_eV": 3.9, "least_unscreened_plasma_energy_over_polarisations_eV": 3.32, "polarisation_of_plasmon_and_onset": "along a", "lowest_plasmon_eV": 15.7, "interband_onset_eV": null, "reflectance_percent": {"450 nm": 43, "550 nm": 39, "633 nm": 40, "650 nm": 41}, "permittivity_at_633_nm": {"ε1": 4.2, "ε2": 11}, "dip_in_reflectance": {"wavelength_nm": 570, "reflectance_percent": 39}, "interband_ε2": {"0.5 eV": 72, "0.75 eV": 38, "1 eV": 21, "1.25 eV": 19, "1.5 eV": 15, "2 eV": 11, "3 eV": 16, "5 eV": 13}, "colour_CIELAB": {"L*": 69, "a*": 1, "b*": -4, "C*": 4}, "sunlight_absorbed_by_an_opaque_piece_percent": 48, "daylight_through_a_10_nm_film_percent": 36, "width_of_hyperbolic_range_eV": 0.0, "absorption_of_a_small_sphere_in_water_um2_per_um3": {"400 to 700 nm": 11, "700 to 1350 nm": 8.0}, "mean_interband_ε2_from_800_to_2500_nm": 29}, "ground_state": {"method": "r²SCAN", "program": "dft", "energy_above_hull_meV_per_atom": 63, "magnetic_order": "none"}, "notes_on_the_results": {"notes": ["The free electrons' plasma energy is 3.90 eV (4.7 along a, 3.3 along b and 3.5 along c). The plasmon is given for light polarised along a, where the crystal conducts best. That polarisation's ε₁ first rises through zero at 1.71 eV, but with an ε₂ of 12 that is too damped to count as a plasmon. The lowest zero that is sharp, or has little loss, is the plasmon at 15.70 eV.", "Up to 8 eV, the mean ε₂ of the transitions between bands has a local peak of 21 at 3.6 eV. For light polarised along a, the ε₂ of the transitions between bands is already over 1 at 0.3 eV, the lowest energy that is looked at, so no onset is given. A clear window, in which it stays under 1 just above the plasmon, is looked for only where the plasmon lies under 5 eV.", "At 633 nm, by axis, ε is 2.8 + 11i along a, 9.2 + 8.3i along b and 0.77 + 14i along c. Depending on the polarisation, it reflects 40% along a, 34% along b and 47% along c, a contrast of 13 points.", "Between 0.5 and 5 eV, a small sphere of it in water absorbs with its most prominent peak at 1.96 eV, where its cross-section for each volume is 12 μm² per μm³ and ε is 2.8 + 11i for the polarisation that absorbs most. By 5 eV that cross-section has risen further, to 39. The sphere's plasmon needs ε₁ near −3.5 and a small ε₂.", "From 3.94 eV to 4.47 eV, ε₁ is negative for one polarisation and positive for another, and that is the widest of several such stretches. But to count as hyperbolic it has to be larger in size than ε₂ in both, and no such range is 0.05 eV wide. Within that stretch it comes nearest at 4.19 eV, where ε is −4.3 + 22i along a, −1.0 + 23i along b and 3.1 + 17i along c.", "The remaining notes are on the crystal's structure and ground state.", "The crystal lies 63 meV per atom above another structure of this formula, one built by analogy with a form of CoZnGa, in space group P4/mmm."]}, "run_times": {"this_property": ["r²SCAN single point with independent-particle optics (12 atoms, 384 k-points, 73 empty bands): 55 min on 4 vCPUs (AMD EPYC)."]}}